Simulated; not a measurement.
{"formula": "MnIn2Zr2S6", "space_group": "C2/m", "property": "surface energy and band edges", "of": {"face": "(0 0 1)", "termination": "half a plane of In, with 3 S at 2.27 Å beneath it as cut"}, "method": {"name": "r²SCAN on a slab, with HSE06 for the band edges that are marked so", "program": "dft", "known_error": "Magnets with a gap are untested, and on ten faces of other crystals ionisation energies were on average 0.8 eV too low in r²SCAN and 0.4 eV off in HSE06, and up to 1.7 and 1.1 too low."}, "notes": ["The slab was started in the crystal's magnetic order, and no other was tried at the face.", "The moments are sizes, for each element's outermost atoms, however deep those lie. Each is within a sphere whose radius is about 0.4 of its atom's shortest bond, so a change in that bond at the face changes the value by that alone.", "The cut leaves half of one plane on each side, and a face that ends in a whole plane can have very different values.", "The cut breaks 16.8 In–S (3.10 to 3.13 Å) bonds per nm², besides 8.4 In–In (3.66 to 3.73 Å) contacts, for the two new faces together.", "The slab's atoms weren't shaken in DFT, so any distortion that orders the orbitals at the face may have been missed. In our tests with a U on six faces whose ions have a choice of orbitals, shaking lowered two surface energies, by 12 and 23%.", "The slab is bare and stoichiometric. A learned potential (PET-OMat) chose its cut and starting positions, from which r²SCAN relaxed it, with its middle held. A reconstruction may have been missed.", "The remaining notes are on the crystal's structure and ground state.", "r²SCAN can choose the wrong magnetic order, or give one to a crystal that really has none."], "caution": "Some of these results are doubtful; see the notes after them.", "structure": {"cell": {"a": 6.409, "b": 11.139, "c": 7.728, "beta": 105.7}, "sites": [["Mn", "2a", 0, 0, 0], ["In", "4h", 0, 0.1645, 0.5], ["Zr", "4g", 0, 0.3334, 0], ["S", "4i", 0.2704, 0, 0.8084], ["S", "8j", 0.2338, 0.1708, 0.1968]], "relaxed_in": "r²SCAN", "starting_structure": "a calculated one from the Alexandria database", "slab": {"atoms": 44, "thickness_A": 29.8, "surface_cell": {"a": 6.41, "b": 6.43, "gamma": 60.1}}}, "values": {"surface_energy_J_per_m2": 0.068, "ionisation_energy_eV": 4.36, "electron_affinity_eV": 3.73, "ionisation_energy_hse06_eV": 4.46, "electron_affinity_hse06_eV": 3.43, "gap_at_face_eV": 0.63, "tensile_surface_stress_averaged_over_directions_N_per_m": 0.1, "outer_atoms_move_out_from_slab_middle_A": {"In": -0.39}, "moment_within_spheres_of_topmost_atoms_μB": {"Mn": 4.33}, "their_moment_within_spheres_in_the_crystal_μB": {"Mn": 4.32}}, "ground_state": {"method": "r²SCAN", "program": "dft", "energy_above_hull_meV_per_atom": 40, "magnetic_order": "antiferromagnetic"}, "notes_on_the_results": {"notes": ["The face is weakly bound and r²SCAN lacks long-range dispersion forces, so its surface energy may be too low.", "The remaining notes are on the crystal's structure and ground state.", "Without a U, the gap in r²SCAN of a compound with moments on an open d shell can be several times too narrow."]}, "run_times": {"this_property": ["The learned potential PET-OMat, first guess at the structure, which DFT may not use (22 atoms): 11 s on 4 vCPUs (AMD EPYC).", "The learned potential PET-OMat, screening and relaxations of candidate slabs, 3 runs: from 87 s (at most 96 atoms, 1 face) to 5.5 min (at most 96 atoms, 14 faces) on 16 vCPUs (AMD EPYC), summing to 11 min.", "r²SCAN relaxation in a fixed cell, 4 runs (spin-polarised, cell with vacuum): from 1.8 min (88 atoms, 4 k-points, 7 steps) to 3.4 min (132 atoms, 4 k-points, 8 steps) on 16 vCPUs, summing to 9.0 min.", "r²SCAN single point, 8 runs (spin-polarised): from 10 s (22 atoms, 75 k-points) to 2.4 min (132 atoms, 6 k-points, cell with vacuum) on 16 vCPUs, summing to 7.2 min.", "r²SCAN single point with band energies, 4 runs (spin-polarised): from 11 s (22 atoms, 20 k-points, bands at 1 k-point) to 5.5 min (132 atoms, 6 k-points, bands at 12 k-points, cell with vacuum) on 16 vCPUs (AMD EPYC), summing to 7.9 min.", "HSE06 single point with band energies, 2 runs (22 atoms, 20 k-points, bands at 1 k-point, spin-polarised): 23 to 39 s each on 32 vCPUs (AMD EPYC).", "PBEsol+U single point, 2 runs (22 atoms, 9 k-points, spin-polarised): 9 to 12 s each on 4 vCPUs (AMD EPYC).", "PBEsol+U search for the lowest filling of the orbitals (22 atoms, 9 k-points, spin-polarised, light settings): 13 s on 4 vCPUs (AMD EPYC).", "HSE06 single point, 2 runs (spin-polarised, cell with vacuum): 66 s (22 atoms, 9 k-points) and 5.5 min (88 atoms, 2 k-points) on 16 vCPUs (AMD EPYC).", "Together these used 12 vCPU-hours.", "These runs were for 2 cuts of its faces together."]}}